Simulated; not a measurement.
{"formula": "Cu2ZnGeSe4", "space_group": "I-4", "property": "relaxed structure and ground state", "method": {"name": "vdW-DF2", "program": "VASP 6.6.1", "in_general": "The crystal is relaxed with density functional theory in VASP, a plane-wave PAW code, using vdW-DF2, a nonlocal van der Waals functional, with spin. DFT starts from a learned potential's guess (PET-MAD or PET-OMat) where that lies near the starting structure, and from the starting structure too where the guess goes far. A few collinear magnetic orders are tried wherever a moment survives, and the relaxation keeps the starting symmetry unless such an order lowers it. All this is at 0 K, for perfectly ordered crystals, without zero-point energy, spin–orbit coupling or a Hubbard U. VASP gives the energies, forces and stresses, and our own optimiser moves the atoms and the cell, with the stress corrected for the finite cutoff."}, "values": {"volume_Å3_per_atom": 25.01, "density_g_per_cm3": 4.82, "formation_energy_eV_per_atom": -0.391, "band_gap_eV": 0.0, "magnetic_order": "none"}, "structure": {"cell": {"a": 5.862, "c": 11.647}, "sites": [["Cu", "2a", 0, 0, 0], ["Cu", "2c", 0, 0.5, 0.25], ["Zn", "2b", 0, 0, 0.5], ["Ge", "2d", 0, 0.5, 0.75], ["Se", "8g", 0.245, 0.2468, 0.1248]], "relaxed_in": "vdW-DF2", "starting_structure": "a calculated one from the Open Quantum Materials Database", "before_relaxation": {"space_group": "I-4", "cell": {"a": 5.679, "c": 11.235}, "sites": [["Cu", "2a", 0, 0, 0], ["Cu", "2c", 0, 0.5, 0.25], ["Zn", "2b", 0, 0, 0.5], ["Ge", "2d", 0, 0.5, 0.75], ["Se", "8g", 0.2434, 0.2463, 0.1252]]}}, "notes_on_the_results": {"notes": ["Relaxed Cu₂ZnGeSe₄: space group I-4, 8 atoms in the primitive cell, 25.01 Å³ per atom, 4.82 g/cm³", "Neighbours: Cu1 has 4 Se at 2.50 Å [CuSe₄ tetrahedron]. Cu2 has 4 Se at 2.53 Å [CuSe₄ tetrahedron]. Zn has 4 Se at 2.56 Å [ZnSe₄ tetrahedron]. Ge has 4 Se at 2.54 Å [GeSe₄ tetrahedron]. Se has 2 Cu at 2.50 and 2.53 Å, 1 Ge at 2.54 Å and 1 Zn at 2.56 Å.", "Formation energy: −0.391 eV per atom, from fcc Cu (space group Fm-3m), hcp Zn (space group P6_3/mmc), Ge (space group Fd-3m) and trigonal Se (space group P3_121).", "Magnetism: no moments. No lower state came from starting with parallel spins.", "Band gap (vdW-DF2): none, or under 0.05 eV, as the valence and conduction bands touch or nearly do. The density of states at the Fermi level, averaged over about 0.1 eV, is 0.04 per eV per atom."]}, "run_times": {"this_calculation": ["The learned potential PET-MAD, first guess at the structure, which DFT may not use (8 atoms): 13 s on 4 vCPUs (AMD EPYC).", "VASP, vdW-DF2 single point, 4 runs (8 atoms): from 31 s (32 k-points, spin-polarised, light settings) to 93 s (128 k-points, spin-polarised, light settings) on 16 vCPUs, summing to 4.0 min.", "The learned potential PET-OMat, finite-difference Hessian to precondition DFT's relaxation (8 atoms): 10 s on 4 vCPUs (Intel Xeon).", "VASP, vdW-DF2 relaxation (8 atoms, 5×5×5 k-mesh, 4 steps): 2.5 min on 16 vCPUs (AMD EPYC).", "VASP, vdW-DF2 single point with band energies (8 atoms, 245 k-points, bands at 402 k-points): 5.6 min on 16 vCPUs (AMD EPYC).", "Together these used 3.3 vCPU-hours."]}}